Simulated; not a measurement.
{"formula": "InP", "space_group": "P6_3mc", "property": "point defect", "of": {"defect": "P vacancy"}, "method": {"name": "HSE06 supercell at one k-point, with the atoms held where r²SCAN+rVV10 left them after a search in PBEsol, and corrected for its size", "program": "VASP 6.6.1, with our DFT code for the band gap and the permittivities, and pydefect 0.10.1 for the correction", "known_error": "Seven anion vacancies' levels were 0.5 eV from measured ones on average."}, "notes": ["Charges from +3 to −3 were calculated, in a supercell of 48 atoms whose images lie 10.8 Å apart. There, at one mean-value k-point, away from Γ, VASP relaxed 20 defect structures with PBEsol, and then, with r²SCAN+rVV10, the best at each charge that the defect held. A relaxation stops, often at its first step in the second functional, once it is predicted to gain under 4 meV more in the first or 8 meV in the second, and that gain is counted. One that runs out of steps may have up to 50 meV left. The size correction (after Kumagai and Oba) uses a static permittivity of 11.8 to 12.5 by axis.", "The remaining notes are on the crystal's structure and ground state.", "The gap in r²SCAN+rVV10 is typically 20 to 30% too narrow, by our tests."], "caution": "Some of these results are doubtful; see the notes after them.", "structure": {"cell": {"a": 4.155, "c": 6.82}, "sites": [["In", "2b", "1/3", "2/3", 0], ["P", "2b", "1/3", "2/3", 0.3745]], "relaxed_in": "r²SCAN+rVV10", "starting_structure": "a calculated one from the Open Quantum Materials Database"}, "values": {"host_band_gap_eV": 1.48, "stable_charges": [3, 1, -1], "further_charges_may_be_stable": true, "transition_levels": [{"charges": "+3/+1", "above_valence_band_eV": 0.12, "below_conduction_band_eV": 1.35}, {"charges": "+1/-1", "above_valence_band_eV": 1.04, "below_conduction_band_eV": 0.44}]}, "ground_state": {"method": "r²SCAN+rVV10", "program": "our DFT code", "energy_above_hull_meV_per_atom": 0, "magnetic_order": "none"}, "notes_on_the_results": {"notes": ["VASP then ran HSE06 on seven of the defect's structures and on the perfect cell, with the atoms held. Those are the states that were stable in r²SCAN or might become so, and the hybrid hasn't tested any other charge. The valence-band top is the perfect cell's highest level, moved by r²SCAN's step from its k-point to the true top, and the gap of 1.5 eV is HSE06's by our DFT code.", "As the Fermi level rises through the gap, the defect's charge goes from +3 to +1, then −1. (+3/+1) lies 0.12 eV above the valence-band top and 1.35 eV below the conduction-band bottom. It takes more than one electron at once (negative U), and there the charge +2 lies 0.18 eV higher. (+1/−1) lies 1.04 eV above the valence-band top and 0.44 eV below the conduction-band bottom. It takes more than one electron at once, but there the charge 0 lies 0.08 eV higher, so near that a negative U isn't shown.", "Counting from the valence-band top, the study from r²SCAN+rVV10's energies, in the same gap, has (+1/−1) at 0.91 eV.", "At a charge of +3, its 4 nearest In (at first 2.55 Å away) move about 0.55 Å outwards. At a charge of +1, its 4 nearest In (at first 2.55 Å away) move by up to 0.3 Å outwards and 0.4 Å inwards. At a charge of −1, its 4 nearest In (at first 2.55 Å away) move about 0.35 Å inwards.", "That near the valence-band top, and at so high a charge, (+3/+1) may not lie in the gap at all, given the error of the correction for the cell's size.", "Another form of this crystal is 5 meV per atom lower, so this one may be unstable to a distortion that this supercell can't hold."]}, "run_times": {"this_property": ["Our DFT code, r²SCAN single point, 2 runs (4 atoms): 5 s (144 k-points) and 6 s (486 k-points) on 4 vCPUs (AMD EPYC).", "Our DFT code, r²SCAN single point with band energies, 3 runs (4 atoms): from 6 s (245 k-points, bands at 4 k-points) to 9 s (144 k-points, bands at 3 k-points) on 4 vCPUs, summing to 23 s.", "Our DFT code, HSE06 single point (4 atoms, 196 k-points): 13 s on 16 vCPUs (AMD EPYC).", "Our DFT code, r²SCAN DFPT Γ-point phonons, permittivity and Born charges with their ground state (4 atoms, 320 k-points, 847-point k-mesh for the density and further k-points of its own for the field's response): 73 s on 4 vCPUs (AMD EPYC).", "pydefect, finite-size charge corrections, 29 runs: 2 to 3 s each on 4 vCPUs, summing to 77 s.", "Its runs, timed or not, include those on the perfect crystal, and the semilocal search for the defect's structures."]}}